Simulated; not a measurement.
{"series": "A free film of tetragonal (P4₂/nmc) ZrO2 with (110) faces, 4 layers of cations thick, at its crystal's own lattice, with both faces ended alike", "what_changes": "the ending", "about": "These values are gathered from the members' own records, and the series may have further members that aren't given here. A pair of members is compared in the methods that have both. The methods disagree on it if two put it in opposite orders, each by more than any stated margin, and it's otherwise too close to tell if one is within that margin. Signs are counted likewise. A percentage is null where the mean size is within the margin. Agreement between methods doesn't show that they're right.", "quantities": [{"quantity": "the film's gap, in eV", "methods_and_checks": [{"for": ["bare"], "about": "Single points, in VASP unless another code is named, on r²SCAN+rVV10 structures that the learned potential PET-MAD searched, at 0 K with static nuclei. One-shot HSE06 is HSE06's energy and levels on r²SCAN+rVV10's orbitals, without self-consistency. The crystals' ionisation energies in HSE06, one-shot or self-consistent, against 9 from photoemission on oxides and GaN: 7% off on average (our mark is 10%), and 3 are too large in size; the changes between them are 71% off (mark 50%), and 24 of 27 go the right way. This missed our marks. A search with twice the effort, from another seed, found a lower form, by over 0.02 J/m², in 0 of 40 bare films that keep their phase. The largest gain was 0.00 J/m², or 0% of their mean surface energy. The records give the forms so found, but a film with no such start may have missed as much. One-shot gaps are wider than self-consistent ones by 10% in TiO2, 32% in CeO2, and within 5% of them in our other compounds that had both."}, {"for": ["2 × (H2O taken up) on each face"], "about": "Single points, in VASP unless another code is named, on r²SCAN+rVV10 structures that the learned potential PET-MAD searched, at 0 K with static nuclei. One-shot HSE06 is HSE06's energy and levels on r²SCAN+rVV10's orbitals, without self-consistency. The crystals' ionisation energies in HSE06, one-shot or self-consistent, against 9 from photoemission on oxides and GaN: 7% off on average (our mark is 10%), and 3 are too large in size; the changes between them are 71% off (mark 50%), and 24 of 27 go the right way. This missed our marks. A search with twice the effort, from another seed, found a lower form, by over 0.02 J/m², in 3 of 34 films with an ending or moved ions that keep their phase. The largest gain was 0.09 J/m², or 8% of their mean surface energy. The records give the forms so found, but a film with no such start may have missed as much. With hydrogen on the faces, the levels depend on which of several nearly tied arrangements is lowest. In 33 of our first 94 watered films with several forms, those within 0.1 eV of each other differed by over 0.5 eV in the vacuum's step, and by up to 1.9 eV, or 30% of an ionisation energy. One-shot gaps are wider than self-consistent ones by 10% in TiO2, 32% in CeO2, and within 5% of them in our other compounds that had both."}, {"for": ["2 × (O replaced by 2 F) on each face"], "about": "Single points, in VASP unless another code is named, on r²SCAN+rVV10 structures that the learned potential PET-MAD searched, at 0 K with static nuclei. One-shot HSE06 is HSE06's energy and levels on r²SCAN+rVV10's orbitals, without self-consistency. The crystals' ionisation energies in HSE06, one-shot or self-consistent, against 9 from photoemission on oxides and GaN: 7% off on average (our mark is 10%), and 3 are too large in size; the changes between them are 71% off (mark 50%), and 24 of 27 go the right way. This missed our marks. A search with twice the effort, from another seed, found a lower form, by over 0.02 J/m², in 3 of 34 films with an ending or moved ions that keep their phase. The largest gain was 0.09 J/m², or 8% of their mean surface energy. The records give the forms so found, but a film with no such start may have missed as much. One-shot gaps are wider than self-consistent ones by 10% in TiO2, 32% in CeO2, and within 5% of them in our other compounds that had both."}], "members": [{"member": "bare", "note": "It keeps its phase only while its symmetry is held.", "r²SCAN+rVV10": 3.49, "one-shot HSE06": 4.7, "HSE06": 4.58}, {"member": "2 × (H2O taken up) on each face", "r²SCAN+rVV10": 4.74, "one-shot HSE06": 5.98, "HSE06": 5.84}, {"member": "2 × (O replaced by 2 F) on each face", "note": "It has left its phase, as it was cut.", "r²SCAN+rVV10": 4.43, "one-shot HSE06": 5.64, "HSE06": 5.55}], "agreement": {"margin": 0.05, "all methods": {"on_each_member's_sign": {"agree": 3, "disagree": 0}, "on_each_pair's_order": {"agree": 3, "disagree": 0}}, "one-shot HSE06 against r²SCAN+rVV10": {"on_each_member's_sign": {"agree": 3, "disagree": 0}, "on_each_pair's_order": {"agree": 3, "disagree": 0}, "mean_difference": 1.22, "mean_absolute_difference_as_percent_of_the_mean_size": 28.9, "mean_absolute_difference_in_changes_between_members_as_percent_of_their_mean_size": 2.4}, "HSE06 against r²SCAN+rVV10": {"on_each_member's_sign": {"agree": 3, "disagree": 0}, "on_each_pair's_order": {"agree": 3, "disagree": 0}, "mean_difference": 1.1, "mean_absolute_difference_as_percent_of_the_mean_size": 26.1, "mean_absolute_difference_in_changes_between_members_as_percent_of_their_mean_size": 2.4}}}, {"quantity": "the crystal's ionisation energy through the film's faces, as their mean, in eV", "methods_and_checks": [{"for": ["bare"], "about": "Single points, in VASP unless another code is named, on r²SCAN+rVV10 structures that the learned potential PET-MAD searched, at 0 K with static nuclei. One-shot HSE06 is HSE06's energy and levels on r²SCAN+rVV10's orbitals, without self-consistency. The crystals' ionisation energies in HSE06, one-shot or self-consistent, against 9 from photoemission on oxides and GaN: 7% off on average (our mark is 10%), and 3 are too large in size; the changes between them are 71% off (mark 50%), and 24 of 27 go the right way. This missed our marks. A search with twice the effort, from another seed, found a lower form, by over 0.02 J/m², in 0 of 40 bare films that keep their phase. The largest gain was 0.00 J/m², or 0% of their mean surface energy. The records give the forms so found, but a film with no such start may have missed as much. One-shot gaps are wider than self-consistent ones by 10% in TiO2, 32% in CeO2, and within 5% of them in our other compounds that had both."}, {"for": ["2 × (H2O taken up) on each face"], "about": "Single points, in VASP unless another code is named, on r²SCAN+rVV10 structures that the learned potential PET-MAD searched, at 0 K with static nuclei. One-shot HSE06 is HSE06's energy and levels on r²SCAN+rVV10's orbitals, without self-consistency. The crystals' ionisation energies in HSE06, one-shot or self-consistent, against 9 from photoemission on oxides and GaN: 7% off on average (our mark is 10%), and 3 are too large in size; the changes between them are 71% off (mark 50%), and 24 of 27 go the right way. This missed our marks. A search with twice the effort, from another seed, found a lower form, by over 0.02 J/m², in 3 of 34 films with an ending or moved ions that keep their phase. The largest gain was 0.09 J/m², or 8% of their mean surface energy. The records give the forms so found, but a film with no such start may have missed as much. With hydrogen on the faces, the levels depend on which of several nearly tied arrangements is lowest. In 33 of our first 94 watered films with several forms, those within 0.1 eV of each other differed by over 0.5 eV in the vacuum's step, and by up to 1.9 eV, or 30% of an ionisation energy. One-shot gaps are wider than self-consistent ones by 10% in TiO2, 32% in CeO2, and within 5% of them in our other compounds that had both."}, {"for": ["2 × (O replaced by 2 F) on each face"], "about": "Single points, in VASP unless another code is named, on r²SCAN+rVV10 structures that the learned potential PET-MAD searched, at 0 K with static nuclei. One-shot HSE06 is HSE06's energy and levels on r²SCAN+rVV10's orbitals, without self-consistency. The crystals' ionisation energies in HSE06, one-shot or self-consistent, against 9 from photoemission on oxides and GaN: 7% off on average (our mark is 10%), and 3 are too large in size; the changes between them are 71% off (mark 50%), and 24 of 27 go the right way. This missed our marks. A search with twice the effort, from another seed, found a lower form, by over 0.02 J/m², in 3 of 34 films with an ending or moved ions that keep their phase. The largest gain was 0.09 J/m², or 8% of their mean surface energy. The records give the forms so found, but a film with no such start may have missed as much. One-shot gaps are wider than self-consistent ones by 10% in TiO2, 32% in CeO2, and within 5% of them in our other compounds that had both."}], "members": [{"member": "bare", "note": "It keeps its phase only while its symmetry is held.", "r²SCAN+rVV10": 8.17, "one-shot HSE06": 8.89, "HSE06": 8.92}, {"member": "2 × (H2O taken up) on each face", "r²SCAN+rVV10": 5.97, "one-shot HSE06": 6.69, "HSE06": 6.69}, {"member": "2 × (O replaced by 2 F) on each face", "note": "It has left its phase, as it was cut."}], "agreement": {"margin": 0.05, "all methods": {"on_each_member's_sign": {"agree": 2, "disagree": 0}, "on_each_pair's_order": {"agree": 1, "disagree": 0}}, "one-shot HSE06 against r²SCAN+rVV10": {"on_each_member's_sign": {"agree": 2, "disagree": 0}, "on_each_pair's_order": {"agree": 1, "disagree": 0}, "mean_difference": 0.72, "mean_absolute_difference_as_percent_of_the_mean_size": 10.2, "mean_absolute_difference_in_changes_between_members_as_percent_of_their_mean_size": 0.0}, "HSE06 against r²SCAN+rVV10": {"on_each_member's_sign": {"agree": 2, "disagree": 0}, "on_each_pair's_order": {"agree": 1, "disagree": 0}, "mean_difference": 0.735, "mean_absolute_difference_as_percent_of_the_mean_size": 10.4, "mean_absolute_difference_in_changes_between_members_as_percent_of_their_mean_size": 1.4}}}, {"quantity": "the mean surface stress, in N/m", "methods_and_checks": [{"for": ["bare"], "about": "Single points, in VASP unless another code is named, on r²SCAN+rVV10 structures that the learned potential PET-MAD searched, at 0 K with static nuclei. One-shot HSE06 is HSE06's energy and levels on r²SCAN+rVV10's orbitals, without self-consistency. It hasn't been checked against measurements. A search with twice the effort, from another seed, found a lower form, by over 0.02 J/m², in 0 of 40 bare films that keep their phase. The largest gain was 0.00 J/m², or 0% of their mean surface energy. The records give the forms so found, but a film with no such start may have missed as much."}, {"for": ["2 × (H2O taken up) on each face", "2 × (O replaced by 2 F) on each face"], "about": "Single points, in VASP unless another code is named, on r²SCAN+rVV10 structures that the learned potential PET-MAD searched, at 0 K with static nuclei. One-shot HSE06 is HSE06's energy and levels on r²SCAN+rVV10's orbitals, without self-consistency. It hasn't been checked against measurements. A search with twice the effort, from another seed, found a lower form, by over 0.02 J/m², in 3 of 34 films with an ending or moved ions that keep their phase. The largest gain was 0.09 J/m², or 8% of their mean surface energy. The records give the forms so found, but a film with no such start may have missed as much."}], "members": [{"member": "bare", "note": "It keeps its phase only while its symmetry is held.", "r²SCAN+rVV10": 4.02}, {"member": "2 × (H2O taken up) on each face", "r²SCAN+rVV10": -0.3}, {"member": "2 × (O replaced by 2 F) on each face", "note": "It has left its phase, as it was cut."}]}]}